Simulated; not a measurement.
{"material": "anatase TiO₂, as a (112) film at 0% biaxial strain", "wanted": "its permittivity, soft modes and gap, as a capacitor's dielectric", "series": ["anatase TiO₂, as a (hkl) film at 0% biaxial strain: the film's plane changes", "anatase TiO₂, as a (112) film under biaxial strain: the strain changes"], "method": "Plane-wave PAW DFT in VASP 6.6.1 (a patched build, r10), at 0 K and without spin, in a neutral periodic cell, Ti₈O₁₆. It has a cutoff of 600 eV, mostly the GW potentials, a correction for Pulay stress, and 8 k-points, moved a quarter of a step off Γ. The learned potential PET-MAD searched for distortions from 33 shaken starts, and PBEsol relaxed its lowest minimum. Each functional relaxed the atoms and the lattice itself, and went on downhill wherever a vibration at Γ was unstable, alone or with a strain, whose stiffness was taken from the learned potential. So only distortions with this cell's period were tried. The film is a bulk cell with no surfaces, which can stretch and shear out of its plane. Its strain is counted from the stress-free cell's lattice in the same functional, made tetragonal at its own volume, and is positive in tension. Force constants are by central differences: along all 69 directions in PBEsol, and along the soft and polar ones (13 in r²SCAN+rVV10 and 13 in the LDA) in the others, with PBEsol's between the rest. Optical permittivities and Born charges are by perturbation theory, which VASP doesn't have for meta-GGAs. So each permittivity that is labelled r²SCAN+rVV10 has that functional's structure and forces, but PBEsol's optical part and Born charges on that structure. For fields of 1 MV/cm, the atoms are relaxed at fixed strain under the field's forces on their zero-field Born charges, with the symmetry that the field leaves. Gaps are on a finer mesh through Γ. A hybrid's is for the r²SCAN+rVV10 structure, as PBEsol's gap there plus the hybrid's change from it on a coarse mesh. The dielectric-dependent hybrid is PBE0 with its share of exact exchange set to 1 over PBEsol's mean optical permittivity there.", "definitions": "Permittivities are relative and at fixed strain, for one domain with classical ions at 0 K, and have no part from moving walls, hopping defects or carriers. a, b and c are the conventional axes of the ideal anatase structure, as this cell deforms them. Where it shears them, values along a, b and c are along the three perpendicular directions that lie nearest to them. A mean is a third of the trace. A numerical range is for every force constant being 0.1 eV/Å² stiffer or softer, and a permittivity is given as over a value where a direction that carries a dipole is too flat to resolve. The permittivity between two fields is the change in electric displacement over the change in field, each applied to the relaxed cell. An axis's soft mode is the lowest transverse vibration that gives at least a tenth of the ions' permittivity along it, or else the one that gives most. Where several give about a tenth, a slight change in the forces can change which that is. Even with no strain, a film's plane can split equal vibrations, and so their share. Vibrations within 5 per cm of each other count as one. A negative frequency is an imaginary one. A polar distortion is one that allows a polarisation which the ions on their ideal sites wouldn't, and may be only a dopant's off-centring. Shifts are from the nearest ideal sites, less the anions' mean shift. Their polarisation has no part from the electrons, and includes that of the atoms that move around a dopant or vacancy, which isn't ferroelectricity. Space groups hold within 0.012 Å, and coordinations are Hoppe's effective ones. A cell's framework is the bonds of the cations on Ti's sites, up to 1.3 times each one's mean length. The cell counts as its phase while it keeps most of the ideal framework's bonds, gains few others, and keeps roughly its shape, so it may be tilted, distorted, or rebuilt around a dopant.", "known_errors": ["Against measurements, where the first method is judged by marks that were set beforehand. In these checks alone, a cell with any polar distortion counts as having a 1/ε of 0, since none of the measured crystals is ferroelectric.", "1/ε of rutile, anatase, SnO₂ and GeO₂ at room temperature, in r²SCAN+rVV10, PBEsol and the LDA: 7 values are off by a mean 27%, 31% and 21%, or with signs −23%, −31% and −19% (mark 20%). That misses.", "1/ε of rutile, titanates and BaZrO₃ under 50 K, in r²SCAN+rVV10, PBEsol and the LDA: 6 values are off by a mean 32%, 49% and 31%, or with signs −27%, −49% and −2.7% (mark 20%). That misses.", "1/ε between undoped oxides or their axes, in r²SCAN+rVV10, PBEsol and the LDA: 20 changes are off by 23%, 24% and 26% of their mean size (mark 50%); the sign is right in 20, 20 and 20 of 20 (mark 80%). That passes. Scored again afterwards, with each polar cell's own permittivity: 20 changes are off by 24%, 26% and 26% of their mean size; the sign is right in 20, 19 and 20 of 20.", "Anatase's soft mode under strain, with no measurement on strained rutile, in r²SCAN+rVV10, PBEsol and the LDA: 3 changes are off by 113%, 121% and 62% of their mean size (mark 50%); the sign is right in 3, 3 and 3 of 3 (mark 100%). That misses.", "SrTiO₃'s permittivity between ±1 MV/cm at room temperature, from a fit that is probably extrapolated, and which of two directions in rutile a field lowers more, in r²SCAN+rVV10, PBEsol and the LDA: 1 value is off by 39%, 54% and 17%, or with signs 39%, 54% and 17% (mark 30%); the sign is right in 1, 1 and 1 of 1 (mark 100%). That misses.", "Undoped oxides' soft modes at room temperature, in r²SCAN+rVV10, PBEsol and the LDA: 11 values are off by a mean 17%, 27% and 15%, or with signs −14%, −27% and −9% (mark 15%). That misses.", "Lattice constants from rutile to RuO₂, IrO₂ and SnO₂, in r²SCAN+rVV10, PBEsol and the LDA: 6 changes are off by 10%, 17% and 16% of their mean size (mark 20%); the sign is right in 6, 6 and 6 of 6 (mark 100%). That passes.", "Undoped oxides' lattice constants at room temperature, in r²SCAN+rVV10, PBEsol and the LDA: 12 values are off by a mean 0.2%, 0.3% and 1.2%, or with signs −0.2%, −0.3% and −1.2% (mark 0.5%). That passes.", "Undoped oxides' optical permittivity, which for the first method is PBEsol's on its structure, in r²SCAN+rVV10, PBEsol and the LDA: 7 values are off by a mean 15%, 16% and 15%, or with signs 15%, 16% and 15% (mark 10%). That misses.", "Undoped oxides' gaps, mostly optical ones, in HSE06, the dielectric-dependent hybrid, r²SCAN+rVV10, PBEsol and the LDA: 18 values are off by a mean 8%, 6%, 29%, 42% and 40%, or with signs −2.6%, 3.0%, −29%, −42% and −40% (mark 10%); 11 changes are off by 38%, 20%, 38%, 48% and 43% of their mean size (mark 50%); the sign is right in 10, 11, 10, 9 and 10 of 11 (mark 80%). That passes.", "A ferroelectric cell's permittivity is that of one frozen domain. So a dopant or strain that makes it more polar can lower it here, and yet raise it at room temperature, by bringing the Curie point nearer. No such permittivity has a check against measurements.", "A finer k-mesh moved a soft mode's force constant by up to 0.1 eV/Å² in rutile, anatase and SrTiO₃, which is about 3% of a permittivity of 100, and 30% of one of 1,000. Equivalent axes can differ by as much. Four cases were repeated whole on finer meshes, which moved their gaps by under 1%.", "In the first 63 repeats in Quantum ESPRESSO, with other potentials, PBEsol's 1/ε differed by a median 3%. Soft crystals differed more: KTaO₃'s permittivity was about 330 here and 2,500 there, and BaO's 109 and 75.", "The learned potential slightly favours polar forms. Of the first 135 cells that were searched again from another seed, two ended lower, by 1 and 4 meV per formula unit. "], "static_permittivity_normal_to_the_film": {"r²SCAN+rVV10": 50.4, "PBEsol": 55.0, "LDA": 46.9}, "static_permittivity_along_a_b_c": {"r²SCAN+rVV10": [57.8, 57.8, 27.7], "PBEsol": [63.2, 63.2, 29.6], "LDA": [53.2, 53.2, 27.4]}, "mean_static_permittivity": {"r²SCAN+rVV10": 47.8, "PBEsol": 52.0, "LDA": 44.6}, "optical_permittivity_along_a_b_c": {"PBEsol on the r²SCAN+rVV10 structure": [6.88, 6.88, 6.29], "PBEsol": [6.86, 6.86, 6.28], "LDA": [6.9, 6.9, 6.29]}, "normal to the film": {"static_permittivity's_numerical_range": {"r²SCAN+rVV10": [49.8, 51.0], "PBEsol": [54.3, 55.8], "LDA": [46.4, 47.4]}, "permittivity_between_fields_of_±1_MV_per_cm": {"r²SCAN+rVV10": 50.2, "PBEsol": 54.7, "LDA": 46.8}, "polarisation_gained_in_each_field_uC_per_cm2": {"r²SCAN+rVV10": [4.36, 4.36], "PBEsol": [4.76, 4.76], "LDA": [4.06, 4.06]}, "energy_stored_in_each_field_J_per_cm3": {"r²SCAN+rVV10": [2.17, 2.17], "PBEsol": [2.39, 2.39], "LDA": [2.02, 2.02]}}, "soft_mode_along_a_b_c_per_cm": {"r²SCAN+rVV10": [239, 239, 340], "PBEsol": [225, 225, 326], "LDA": [240, 240, 347]}, "its_share_of_the_ions'_permittivity": {"r²SCAN+rVV10": [0.82, 0.82, 1.0], "PBEsol": [0.82, 0.82, 1.0], "LDA": [0.76, 0.76, 1.0]}, "the_cell's_lowest_and_highest_optical_vibration_per_cm": {"PBEsol": [70, 807]}, "gap_eV": {"r²SCAN+rVV10": 2.55, "PBEsol": 2.14, "LDA": 2.11, "HSE06": 3.69, "dielectric-dependent hybrid": 3.5}, "dielectric-dependent_hybrid's_share_of_exact_exchange": 0.15, "space_group": {"r²SCAN+rVV10": "I4_1/amd", "PBEsol": "I4_1/amd", "LDA": "I4_1/amd"}, "a_b_c_A": {"r²SCAN+rVV10": [3.775, 3.775, 9.529], "PBEsol": [3.77, 3.77, 9.553], "LDA": [3.742, 3.742, 9.462]}, "angles_deg": {"r²SCAN+rVV10": [90.0, 90.0, 90.0], "PBEsol": [90.0, 90.0, 90.0], "LDA": [90.0, 90.0, 90.0]}, "volume_per_formula_unit_A3": {"r²SCAN+rVV10": 33.94, "PBEsol": 33.94, "LDA": 33.13}, "mean_polar_shift_of_Ti_along_a_b_c_A": {"r²SCAN+rVV10": [0.0, 0.0, 0.0], "PBEsol": [0.0, 0.0, 0.0], "LDA": [0.0, 0.0, 0.0]}, "as_a_film": {"normal_along_a_b_c": [0.62, 0.62, 0.49], "mean_stress_in_the_plane_GPa": {"r²SCAN+rVV10": 0.0, "PBEsol": 0.0, "LDA": 0.0}, "energy_over_the_stress-free_cell_meV_per_formula_unit": {"r²SCAN+rVV10": 0.0, "PBEsol": 0.0, "LDA": 0.0}}, "what_explains_them_in_r²SCAN+rVV10": {"by_element": {"Ti": {"mean_bond_A": 1.945, "shortest_bond_A": 1.929, "coordination": 6.0, "largest_shift_A": 0.0, "mean_PBEsol_born_charge_along_a_b_c_e": [6.56, 6.56, 5.73]}, "O": {"largest_shift_A": 0.0, "mean_PBEsol_born_charge_along_a_b_c_e": [-3.28, -3.28, -2.87]}}, "framework's_bonds": {"ideal": 48, "lost": 0, "new": 0}, "valence_edge": {"over_the_mean_potential_at_the_oxygen_cores_eV": 122.28, "elements'_shares": {"O": 0.97}}, "conduction_edge": {"over_the_mean_potential_at_the_oxygen_cores_eV": 124.83, "elements'_shares": {"Ti": 0.98}}}, "changes": {"from": "anatase TiO₂, stress-free", "1000 over the mean static permittivity": {"r²SCAN+rVV10": -0.1, "PBEsol": -0.1, "LDA": 0.0, "methods_agree_on_the_sign": "too close to tell"}, "the gap, in eV": {"r²SCAN+rVV10": 0.0, "PBEsol": 0.0, "LDA": 0.0, "HSE06": 0.0, "dielectric-dependent hybrid": 0.0, "methods_agree_on_the_sign": "too close to tell"}}, "r²SCAN+rVV10_structure": {"cell_A": [[3.775, 3.775, 0.001], [3.775, -3.775, 0.0], [0.0, 0.0, -9.529]], "fractional_positions": {"Ti": "0.0000 0.4999 0.5000; 0.5000 0.9999 0.5000; 0.2500 0.2501 0.2500; 0.0000 0.9999 0.0000; 0.2500 0.7501 0.7500; 0.7500 0.2501 0.7500; 0.7500 0.7501 0.2500; 0.5000 0.4999 0.0000", "O": "0.0000 0.5000 0.2920; 0.0000 0.5000 0.7080; 0.0000 0.0000 0.7920; 0.5000 0.0000 0.2920; 0.2500 0.2500 0.0420; 0.2500 0.2500 0.4580; 0.5000 0.0000 0.7080; 0.0000 0.0000 0.2080; 0.2500 0.7500 0.5420; 0.2500 0.7500 0.9580; 0.5000 0.5000 0.7920; 0.7500 0.2500 0.5420; 0.7500 0.7500 0.0420; 0.7500 0.7500 0.4580; 0.7500 0.2500 0.9580; 0.5000 0.5000 0.2080"}}, "run_times": ["a search with the learned potential PET-MAD, 2 runs (24 atoms): 49 to 60 s each on 16 vCPUs (AMD EPYC, Intel Xeon).", "PBEsol relaxation in VASP, 4 runs (24 atoms): 102 to 194 s each on 16 vCPUs (AMD EPYC, Intel Xeon).", "PBEsol forces on displaced atoms in VASP, 2 runs (24 atoms): 558 to 793 s each on 16 vCPUs (AMD EPYC).", "r²SCAN+rVV10 relaxation in VASP, 2 runs (24 atoms): 640 to 761 s each on 16 vCPUs (AMD EPYC, Intel Xeon).", "PBEsol permittivity and Born charges by perturbation theory in VASP, 3 runs (24 atoms): 549 to 949 s each on 16 vCPUs (AMD EPYC).", "r²SCAN+rVV10 forces on displaced atoms in VASP, 3 runs (24 atoms): 426 to 976 s each on 16 vCPUs (AMD EPYC, Intel Xeon).", "r²SCAN+rVV10 relaxation under constant forces in VASP (24 atoms): 778 s on 16 vCPUs (AMD EPYC).", "r²SCAN+rVV10 levels on a fine mesh in VASP (24 atoms): 424 s on 16 vCPUs (Intel Xeon).", "PBEsol relaxation under constant forces in VASP (24 atoms): 158 s on 16 vCPUs (Intel Xeon).", "PBEsol levels on a fine mesh in VASP, 3 runs (24 atoms): 258 to 362 s each on 16 vCPUs (AMD EPYC, Intel Xeon).", "LDA relaxation in VASP, 2 runs (24 atoms): 136 to 190 s each on 16 vCPUs (AMD EPYC, Intel Xeon).", "LDA forces on displaced atoms in VASP, 3 runs (24 atoms): 104 to 302 s each on 16 vCPUs (AMD EPYC).", "LDA permittivity and Born charges by perturbation theory in VASP (24 atoms): 638 s on 16 vCPUs (AMD EPYC).", "LDA relaxation under constant forces in VASP (24 atoms): 120 s on 16 vCPUs (AMD EPYC).", "LDA levels on a fine mesh in VASP (24 atoms): 139 s on 16 vCPUs (Intel Xeon).", "HSE06 single point in VASP, 2 runs (24 atoms): 485 to 715 s each on 32 vCPUs (AMD EPYC).", "dielectric-dependent hybrid single point in VASP (24 atoms): 474 s on 32 vCPUs (AMD EPYC)."]}